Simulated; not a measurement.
{"formula": "LaBi5O9", "space_group": "Cm", "property": "band gap under pressure", "method": {"name": "r²SCAN, from cells of slightly less and more volume with the shape and atoms relaxed, at 0 K", "program": "dft", "known_error": "In our tests of r²SCAN on nine mostly stiff crystals without moments, the gap's dE/d ln V was on average 1.0 eV from the measured one and its dE/dP 7 meV per GPa, though a soft crystal's error per GPa can be many times that."}, "notes": ["The slopes leave out spin–orbit coupling, which can change them.", "The remaining notes are on the crystal's structure and ground state.", "The gap in r²SCAN is typically 20 to 30% too narrow, by our tests."], "caution": "Some of these results are doubtful; see the notes after them.", "structure": {"cell": {"a": 18.819, "b": 3.968, "c": 6.908, "beta": 97.45}, "sites": [["La", "2a", 0, 0, 0], ["Bi", "2a", 0.1577, 0, 0.3979], ["Bi", "2a", 0.3307, 0, 0.0764], ["Bi", "2a", 0.4778, 0, 0.4919], ["Bi", "2a", 0.6626, 0, 0.8857], ["Bi", "2a", 0.8267, 0, 0.6267], ["O", "2a", 0.0484, 0, 0.3526], ["O", "2a", 0.1464, 0, 0.055], ["O", "2a", 0.2764, 0, 0.7711], ["O", "2a", 0.3619, 0, 0.4539], ["O", "2a", 0.4463, 0, 0.1402], ["O", "2a", 0.5516, 0, 0.8506], ["O", "2a", 0.6541, 0, 0.557], ["O", "2a", 0.8605, 0, 0.9573], ["O", "2a", 0.9445, 0, 0.6534]], "relaxed_in": "r²SCAN", "starting_structure": "a calculated one from the Materials Project"}, "values": {"gap_slope_with_pressure_meV_per_GPa": null, "gap_slope_with_log_volume_eV": 3.84, "least_direct_gap_slope_with_log_volume_eV": 3.78, "hydrostatic_bulk_modulus_GPa": null}, "ground_state": {"method": "r²SCAN", "program": "dft", "energy_above_hull_meV_per_atom": 77, "band_gap_eV": 1.67, "band_gap_with_spin_orbit_eV": 1.61, "magnetic_order": "none"}, "notes_on_the_results": {"notes": ["With 2% less and more volume (steps of 0.02 in ln V), and the shape and atoms relaxed, the pressure changes by +0.90 and −0.71 GPa, which is a bulk modulus of 40.3 GPa. Each 1% of volume changes a by 0.63%, b by 0.07% and c by 0.27%, and the angles too. Since layers, chains and molecules are too easily squeezed without dispersion forces, that modulus can't be trusted, and nor can a slope per GPa, so neither counts as a result.", "The r²SCAN gap changes by −78 meV when squeezed and by +76 meV when stretched, so dE/d ln V is 3.84 eV and dE/dP is −95.4 meV per GPa.", "The least direct gap changes by −75 meV when squeezed and by +76 meV when stretched, so its dE/d ln V is 3.78 eV and its dE/dP is −93.9 meV per GPa.", "Its elastic constants didn't settle whether the structure is mechanically stable, and these results are for it with its symmetry kept.", "The remaining notes are on the crystal's structure and ground state.", "The crystal's relaxation moved far from the starting structure."]}, "run_times": {"this_property": ["r²SCAN relaxation in a fixed cell, 9 runs (15 atoms, 160 k-points): from 14 s (1 step) to 64 s (8 steps) on 16 vCPUs (AMD EPYC), summing to 6.8 min.", "r²SCAN single point with band energies, 2 runs (15 atoms, 36 k-points): 22 s (bands at 48 k-points) and 23 s (bands at 47 k-points) on 4 vCPUs (AMD EPYC).", "r²SCAN single point with band energies (15 atoms, 36 k-points, bands at 47 k-points): 9 s on 16 vCPUs (AMD EPYC).", "Together these used 1.9 vCPU-hours."]}}